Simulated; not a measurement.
{"formula": "Ca3AlAs3", "space_group": "Pnma", "property": "shifts of the vibrations at Γ with pressure", "method": {"name": "harmonic modes at Γ, from force constants by perturbation theory in r²SCAN, in cells with 2% less and more volume, with the shape and atoms relaxed", "program": "The DFT code, with our own scripts for the modes and their slopes", "known_error": "In our tests on 14 insulators without moments, half of 62 measured slopes, all under 10 cm⁻¹ per GPa, were met within 0.4, and nine in ten within 1.1."}, "notes": ["A Grüneisen parameter is −d ln ν/d ln V, and a slope is that times the frequency over the bulk modulus, both at zero pressure and 0 K.", "In our tests, two codes' Grüneisen parameters differed by up to 0.15 for lines above 170 cm⁻¹, and mostly by up to 0.4 for those from 90 to 150, and none under 90 was compared. For a line near 90 cm⁻¹ that pressure softens fast, they were −5.9 and −4.4.", "Polar modes are taken at their transverse frequencies."], "caution": "The crystal's structure or ground state is in some doubt; see the notes after the results.", "structure": {"cell": {"a": 12.234, "b": 4.194, "c": 13.418}, "sites": [["Ca", "4c", 0.0678, 0.25, 0.1061], ["Ca", "4c", 0.2725, 0.25, 0.2876], ["Ca", "4c", 0.3526, 0.25, 1.0001], ["Al", "4c", 0.0597, 0.25, 0.7026], ["As", "4c", 0.0416, 0.25, 0.351], ["As", "4c", 0.1022, 0.25, 0.8847], ["As", "4c", 0.2452, 0.25, 0.6251]], "relaxed_in": "r²SCAN", "starting_structure": "a calculated one from the Materials Project"}, "values": {"highest_mode_slope_cm-1_per_GPa": 5.1, "highest_mode_gruneisen_parameter": 0.71, "least_gruneisen_parameter_of_modes_from_50_cm-1": 0.3, "modes": [{"frequency_cm-1": 53, "symmetry": "Ag", "allowed_in": "Raman", "gruneisen_parameter": 2.8, "slope_cm-1_per_GPa": 3.0, "kinetic_energy_and_motion": "As 64%, Ca 29%"}, {"frequency_cm-1": 60, "symmetry": "B1g", "allowed_in": "Raman", "gruneisen_parameter": 1.6, "slope_cm-1_per_GPa": 1.9, "kinetic_energy_and_motion": "As 65%, Ca 27%"}, {"frequency_cm-1": 63, "symmetry": "B3u", "allowed_in": "infrared", "gruneisen_parameter": 2.8, "slope_cm-1_per_GPa": 3.6, "kinetic_energy_and_motion": "As 56%, Ca 43%"}, {"frequency_cm-1": 64, "symmetry": "Au", "allowed_in": "neither Raman nor infrared", "gruneisen_parameter": 2.0, "slope_cm-1_per_GPa": 2.6, "kinetic_energy_and_motion": "As 62%, Ca 30%"}, {"frequency_cm-1": 67, "symmetry": "B3g", "allowed_in": "Raman", "gruneisen_parameter": 2.2, "slope_cm-1_per_GPa": 3.0, "kinetic_energy_and_motion": "As 61%, Ca 31%"}, {"frequency_cm-1": 74, "symmetry": "B3u", "allowed_in": "infrared", "gruneisen_parameter": 1.2, "slope_cm-1_per_GPa": 1.8, "kinetic_energy_and_motion": "As 73%, Ca 18%"}, {"frequency_cm-1": 74, "symmetry": "B1u", "allowed_in": "infrared", "gruneisen_parameter": 1.9, "slope_cm-1_per_GPa": 2.8, "kinetic_energy_and_motion": "Ca 52%, As 47%"}, {"frequency_cm-1": 77, "symmetry": "B2g", "allowed_in": "Raman", "gruneisen_parameter": 1.5, "slope_cm-1_per_GPa": 2.3, "kinetic_energy_and_motion": "As 69%, Ca 30%"}, {"frequency_cm-1": 82, "symmetry": "Ag", "allowed_in": "Raman", "gruneisen_parameter": 0.9, "slope_cm-1_per_GPa": 1.5, "kinetic_energy_and_motion": "As 60%, Ca 38%"}, {"frequency_cm-1": 86, "symmetry": "Au", "allowed_in": "neither Raman nor infrared", "gruneisen_parameter": 1.4, "slope_cm-1_per_GPa": 2.4, "kinetic_energy_and_motion": "As 57%, Ca 41%"}, {"frequency_cm-1": 92, "symmetry": "Ag", "allowed_in": "Raman", "gruneisen_parameter": 1.1, "slope_cm-1_per_GPa": 2.1, "kinetic_energy_and_motion": "As 85%"}, {"frequency_cm-1": 94, "symmetry": "B2g", "allowed_in": "Raman", "gruneisen_parameter": 1.5, "slope_cm-1_per_GPa": 2.9, "kinetic_energy_and_motion": "As 74%, Ca 18%"}, {"frequency_cm-1": 96, "symmetry": "B1u", "allowed_in": "infrared", "gruneisen_parameter": 1.7, "slope_cm-1_per_GPa": 3.4, "kinetic_energy_and_motion": "As 68%, Ca 24%"}, {"frequency_cm-1": 100, "symmetry": "B3g", "allowed_in": "Raman", "gruneisen_parameter": 1.3, "slope_cm-1_per_GPa": 2.5, "kinetic_energy_and_motion": "As 59%, Ca 41%"}, {"frequency_cm-1": 104, "symmetry": "B1u", "allowed_in": "infrared", "gruneisen_parameter": 1.6, "slope_cm-1_per_GPa": 3.5, "kinetic_energy_and_motion": "As 58%, Ca 41%"}, {"frequency_cm-1": 106, "symmetry": "B2u", "allowed_in": "infrared", "gruneisen_parameter": 1.7, "slope_cm-1_per_GPa": 3.6, "kinetic_energy_and_motion": "As 60%, Ca 38%"}, {"frequency_cm-1": 110, "symmetry": "B1g", "allowed_in": "Raman", "gruneisen_parameter": 1.6, "slope_cm-1_per_GPa": 3.7, "kinetic_energy_and_motion": "As 56%, Ca 44%"}, {"frequency_cm-1": 112, "symmetry": "B2g", "allowed_in": "Raman", "gruneisen_parameter": 1.2, "slope_cm-1_per_GPa": 2.7, "kinetic_energy_and_motion": "As 82%"}, {"frequency_cm-1": 117, "symmetry": "B1g", "allowed_in": "Raman", "gruneisen_parameter": 1.0, "slope_cm-1_per_GPa": 2.4, "kinetic_energy_and_motion": "As 80%"}, {"frequency_cm-1": 117, "symmetry": "B3g", "allowed_in": "Raman", "gruneisen_parameter": 0.8, "slope_cm-1_per_GPa": 1.9, "kinetic_energy_and_motion": "As 80%"}, {"frequency_cm-1": 118, "symmetry": "B3u", "allowed_in": "infrared", "gruneisen_parameter": 1.5, "slope_cm-1_per_GPa": 3.6, "kinetic_energy_and_motion": "As 54%, Ca 42%"}, {"frequency_cm-1": 126, "symmetry": "B2g", "allowed_in": "Raman", "gruneisen_parameter": 1.2, "slope_cm-1_per_GPa": 3.0, "kinetic_energy_and_motion": "As 72%, Ca 27%"}, {"frequency_cm-1": 126, "symmetry": "Au", "allowed_in": "neither Raman nor infrared", "gruneisen_parameter": 1.3, "slope_cm-1_per_GPa": 3.4, "kinetic_energy_and_motion": "As 84%"}, {"frequency_cm-1": 126, "symmetry": "Ag", "allowed_in": "Raman", "gruneisen_parameter": 1.4, "slope_cm-1_per_GPa": 3.7, "kinetic_energy_and_motion": "Ca 53%, As 41%"}, {"frequency_cm-1": 126, "symmetry": "B2u", "allowed_in": "infrared", "gruneisen_parameter": 1.5, "slope_cm-1_per_GPa": 3.7, "kinetic_energy_and_motion": "As 76%, Ca 19%"}, {"frequency_cm-1": 134, "symmetry": "B2g", "allowed_in": "Raman", "gruneisen_parameter": 0.3, "slope_cm-1_per_GPa": 0.9, "kinetic_energy_and_motion": "As 77%, Ca 18%"}, {"frequency_cm-1": 135, "symmetry": "B1u", "allowed_in": "infrared", "gruneisen_parameter": 1.1, "slope_cm-1_per_GPa": 3.1, "kinetic_energy_and_motion": "As 81%, Ca 19%"}, {"frequency_cm-1": 142, "symmetry": "Ag", "allowed_in": "Raman", "gruneisen_parameter": 0.9, "slope_cm-1_per_GPa": 2.7, "kinetic_energy_and_motion": "Ca 51%, As 47%"}, {"frequency_cm-1": 142, "symmetry": "B3u", "allowed_in": "infrared", "gruneisen_parameter": 1.2, "slope_cm-1_per_GPa": 3.5, "kinetic_energy_and_motion": "As 63%, Ca 33%"}, {"frequency_cm-1": 143, "symmetry": "Ag", "allowed_in": "Raman", "gruneisen_parameter": 0.9, "slope_cm-1_per_GPa": 2.5, "kinetic_energy_and_motion": "As 72%, Ca 23%"}, {"frequency_cm-1": 145, "symmetry": "B1u", "allowed_in": "infrared", "gruneisen_parameter": 1.7, "slope_cm-1_per_GPa": 4.9, "kinetic_energy_and_motion": "Ca 53%, As 39%"}, {"frequency_cm-1": 146, "symmetry": "B3u", "allowed_in": "infrared", "gruneisen_parameter": 1.1, "slope_cm-1_per_GPa": 3.2, "kinetic_energy_and_motion": "Ca 53%, As 41%"}, {"frequency_cm-1": 148, "symmetry": "B2g", "allowed_in": "Raman", "gruneisen_parameter": 1.7, "slope_cm-1_per_GPa": 5.0, "kinetic_energy_and_motion": "Ca 87%"}, {"frequency_cm-1": 149, "symmetry": "Au", "allowed_in": "neither Raman nor infrared", "gruneisen_parameter": 1.6, "slope_cm-1_per_GPa": 4.7, "kinetic_energy_and_motion": "Ca 93%"}, {"frequency_cm-1": 153, "symmetry": "Ag", "allowed_in": "Raman", "gruneisen_parameter": 1.6, "slope_cm-1_per_GPa": 5.0, "kinetic_energy_and_motion": "Ca 74%, As 24%"}, {"frequency_cm-1": 153, "symmetry": "B2u", "allowed_in": "infrared", "gruneisen_parameter": 1.5, "slope_cm-1_per_GPa": 4.7, "kinetic_energy_and_motion": "Ca 81%, As 19%"}, {"frequency_cm-1": 153, "symmetry": "B2g", "allowed_in": "Raman", "gruneisen_parameter": 1.2, "slope_cm-1_per_GPa": 3.9, "kinetic_energy_and_motion": "Ca 71%, As 28%"}, {"frequency_cm-1": 158, "symmetry": "B3u", "allowed_in": "infrared", "gruneisen_parameter": 1.4, "slope_cm-1_per_GPa": 4.5, "kinetic_energy_and_motion": "Ca 55%, As 43%"}, {"frequency_cm-1": 160, "symmetry": "B1u", "allowed_in": "infrared", "gruneisen_parameter": 1.3, "slope_cm-1_per_GPa": 4.1, "kinetic_energy_and_motion": "As 54%, Ca 44%"}, {"frequency_cm-1": 160, "symmetry": "B1g", "allowed_in": "Raman", "gruneisen_parameter": 1.7, "slope_cm-1_per_GPa": 5.4, "kinetic_energy_and_motion": "Ca 90%"}, {"frequency_cm-1": 161, "symmetry": "B3g", "allowed_in": "Raman", "gruneisen_parameter": 1.6, "slope_cm-1_per_GPa": 5.2, "kinetic_energy_and_motion": "Ca 89%"}, {"frequency_cm-1": 173, "symmetry": "B2u", "allowed_in": "infrared", "gruneisen_parameter": 1.39, "slope_cm-1_per_GPa": 4.9, "kinetic_energy_and_motion": "Ca 60%, As 40%"}, {"frequency_cm-1": 173, "symmetry": "B1u", "allowed_in": "infrared", "gruneisen_parameter": 1.14, "slope_cm-1_per_GPa": 4.0, "kinetic_energy_and_motion": "As 50%, Ca 42%"}, {"frequency_cm-1": 174, "symmetry": "B1g", "allowed_in": "Raman", "gruneisen_parameter": 1.29, "slope_cm-1_per_GPa": 4.5, "kinetic_energy_and_motion": "Ca 56%, As 44%"}, {"frequency_cm-1": 178, "symmetry": "B3u", "allowed_in": "infrared", "gruneisen_parameter": 0.97, "slope_cm-1_per_GPa": 3.5, "kinetic_energy_and_motion": "As 73%, Ca 24%"}, {"frequency_cm-1": 179, "symmetry": "B2g", "allowed_in": "Raman", "gruneisen_parameter": 1.07, "slope_cm-1_per_GPa": 3.9, "kinetic_energy_and_motion": "Ca 50%, As 41%"}, {"frequency_cm-1": 179, "symmetry": "Au", "allowed_in": "neither Raman nor infrared", "gruneisen_parameter": 1.47, "slope_cm-1_per_GPa": 5.3, "kinetic_energy_and_motion": "Ca 53%, As 47%"}, {"frequency_cm-1": 182, "symmetry": "B2g", "allowed_in": "Raman", "gruneisen_parameter": 1.68, "slope_cm-1_per_GPa": 6.2, "kinetic_energy_and_motion": "Ca 59%, As 36%"}, {"frequency_cm-1": 183, "symmetry": "B3g", "allowed_in": "Raman", "gruneisen_parameter": 1.54, "slope_cm-1_per_GPa": 5.7, "kinetic_energy_and_motion": "Ca 57%, As 43%"}, {"frequency_cm-1": 183, "symmetry": "Ag", "allowed_in": "Raman", "gruneisen_parameter": 1.41, "slope_cm-1_per_GPa": 5.2, "kinetic_energy_and_motion": "As 58%, Ca 40%"}, {"frequency_cm-1": 188, "symmetry": "B1u", "allowed_in": "infrared", "gruneisen_parameter": 1.13, "slope_cm-1_per_GPa": 4.3, "kinetic_energy_and_motion": "Ca 59%, As 40%"}, {"frequency_cm-1": 190, "symmetry": "B3u", "allowed_in": "infrared", "gruneisen_parameter": 1.5, "slope_cm-1_per_GPa": 5.8, "kinetic_energy_and_motion": "Ca 69%, As 28%"}, {"frequency_cm-1": 191, "symmetry": "Ag", "allowed_in": "Raman", "gruneisen_parameter": 1.25, "slope_cm-1_per_GPa": 4.8, "kinetic_energy_and_motion": "Ca 60%, As 36%"}, {"frequency_cm-1": 192, "symmetry": "B1u", "allowed_in": "infrared", "gruneisen_parameter": 1.31, "slope_cm-1_per_GPa": 5.1, "kinetic_energy_and_motion": "Ca 61%, As 35%"}, {"frequency_cm-1": 194, "symmetry": "B2g", "allowed_in": "Raman", "gruneisen_parameter": 1.3, "slope_cm-1_per_GPa": 5.1, "kinetic_energy_and_motion": "Ca 73%, As 22%"}, {"frequency_cm-1": 195, "symmetry": "Ag", "allowed_in": "Raman", "gruneisen_parameter": 1.31, "slope_cm-1_per_GPa": 5.2, "kinetic_energy_and_motion": "Ca 53%, As 45%"}, {"frequency_cm-1": 204, "symmetry": "B3u", "allowed_in": "infrared", "gruneisen_parameter": 1.46, "slope_cm-1_per_GPa": 6.0, "kinetic_energy_and_motion": "Ca 68%, As 31%"}, {"frequency_cm-1": 204, "symmetry": "B3g", "allowed_in": "Raman", "gruneisen_parameter": 1.46, "slope_cm-1_per_GPa": 6.0, "kinetic_energy_and_motion": "Ca 64%, As 33%"}, {"frequency_cm-1": 206, "symmetry": "Au", "allowed_in": "neither Raman nor infrared", "gruneisen_parameter": 1.5, "slope_cm-1_per_GPa": 6.3, "kinetic_energy_and_motion": "Ca 66%, As 32%"}, {"frequency_cm-1": 208, "symmetry": "B2u", "allowed_in": "infrared", "gruneisen_parameter": 1.46, "slope_cm-1_per_GPa": 6.2, "kinetic_energy_and_motion": "Ca 65%, As 33%"}, {"frequency_cm-1": 210, "symmetry": "Ag", "allowed_in": "Raman", "gruneisen_parameter": 1.47, "slope_cm-1_per_GPa": 6.2, "kinetic_energy_and_motion": "Ca 68%, As 31%"}, {"frequency_cm-1": 211, "symmetry": "B1g", "allowed_in": "Raman", "gruneisen_parameter": 1.48, "slope_cm-1_per_GPa": 6.3, "kinetic_energy_and_motion": "Ca 66%, As 33%"}, {"frequency_cm-1": 221, "symmetry": "B3u", "allowed_in": "infrared", "gruneisen_parameter": 1.4, "slope_cm-1_per_GPa": 6.3, "kinetic_energy_and_motion": "Ca 74%, As 18%"}, {"frequency_cm-1": 224, "symmetry": "Ag", "allowed_in": "Raman", "gruneisen_parameter": 1.39, "slope_cm-1_per_GPa": 6.3, "kinetic_energy_and_motion": "Ca 76%"}, {"frequency_cm-1": 224, "symmetry": "B3u", "allowed_in": "infrared", "gruneisen_parameter": 0.99, "slope_cm-1_per_GPa": 4.5, "kinetic_energy_and_motion": "Ca 56%, As 33%"}, {"frequency_cm-1": 226, "symmetry": "B1u", "allowed_in": "infrared", "gruneisen_parameter": 1.32, "slope_cm-1_per_GPa": 6.0, "kinetic_energy_and_motion": "Ca 72%, As 23%"}, {"frequency_cm-1": 232, "symmetry": "B2g", "allowed_in": "Raman", "gruneisen_parameter": 1.26, "slope_cm-1_per_GPa": 6.0, "kinetic_energy_and_motion": "Ca 67%, As 30%"}, {"frequency_cm-1": 236, "symmetry": "B2g", "allowed_in": "Raman", "gruneisen_parameter": 1.18, "slope_cm-1_per_GPa": 5.7, "kinetic_energy_and_motion": "Ca 72%, As 24%"}, {"frequency_cm-1": 250, "symmetry": "B1u", "allowed_in": "infrared", "gruneisen_parameter": 1.12, "slope_cm-1_per_GPa": 5.7, "kinetic_energy_and_motion": "Ca 81%, As 17%"}, {"frequency_cm-1": 284, "symmetry": "B2u", "allowed_in": "infrared", "gruneisen_parameter": 1.5, "slope_cm-1_per_GPa": 8.6, "kinetic_energy_and_motion": "Al 83%; stretches Al–As"}, {"frequency_cm-1": 285, "symmetry": "B1g", "allowed_in": "Raman", "gruneisen_parameter": 1.5, "slope_cm-1_per_GPa": 8.6, "kinetic_energy_and_motion": "Al 83%; stretches Al–As"}, {"frequency_cm-1": 286, "symmetry": "B3g", "allowed_in": "Raman", "gruneisen_parameter": 1.47, "slope_cm-1_per_GPa": 8.5, "kinetic_energy_and_motion": "Al 82%; stretches Al–As"}, {"frequency_cm-1": 286, "symmetry": "Au", "allowed_in": "neither Raman nor infrared", "gruneisen_parameter": 1.47, "slope_cm-1_per_GPa": 8.5, "kinetic_energy_and_motion": "Al 82%; stretches Al–As"}, {"frequency_cm-1": 292, "symmetry": "Ag", "allowed_in": "Raman", "gruneisen_parameter": 0.61, "slope_cm-1_per_GPa": 3.6, "kinetic_energy_and_motion": "Al 66%, Ca 18%, As 15%; stretches Al–As"}, {"frequency_cm-1": 297, "symmetry": "B1u", "allowed_in": "infrared", "gruneisen_parameter": 0.62, "slope_cm-1_per_GPa": 3.7, "kinetic_energy_and_motion": "Al 70%, Ca 16%; stretches Al–As"}, {"frequency_cm-1": 310, "symmetry": "B3u", "allowed_in": "infrared", "gruneisen_parameter": 0.57, "slope_cm-1_per_GPa": 3.6, "kinetic_energy_and_motion": "Al 60%, Ca 23%, As 17%; stretches Al–As"}, {"frequency_cm-1": 319, "symmetry": "B2g", "allowed_in": "Raman", "gruneisen_parameter": 0.57, "slope_cm-1_per_GPa": 3.7, "kinetic_energy_and_motion": "Al 62%, As 24%; stretches Al–As"}, {"frequency_cm-1": 339, "symmetry": "B3u", "allowed_in": "infrared", "gruneisen_parameter": 0.75, "slope_cm-1_per_GPa": 5.2, "kinetic_energy_and_motion": "Al 83%; stretches Al–As"}, {"frequency_cm-1": 347, "symmetry": "B1u", "allowed_in": "infrared", "gruneisen_parameter": 0.78, "slope_cm-1_per_GPa": 5.5, "kinetic_energy_and_motion": "Al 83%; stretches Al–As"}, {"frequency_cm-1": 349, "symmetry": "B2g", "allowed_in": "Raman", "gruneisen_parameter": 0.73, "slope_cm-1_per_GPa": 5.2, "kinetic_energy_and_motion": "Al 83%; stretches Al–As"}, {"frequency_cm-1": 352, "symmetry": "Ag", "allowed_in": "Raman", "gruneisen_parameter": 0.71, "slope_cm-1_per_GPa": 5.1, "kinetic_energy_and_motion": "Al 80%; stretches Al–As"}], "bulk_modulus_GPa": 49, "percent_change_of_axes_for_1_percent_of_volume": {"a": 0.39, "b": 0.22, "c": 0.39}}, "ground_state": {"method": "r²SCAN", "program": "dft", "energy_above_hull_meV_per_atom": 0, "magnetic_order": "none"}, "notes_on_the_results": {"notes": ["A separate calculation of its harmonic spectrum, by frozen waves, found no imaginary mode at its own wavevectors.", "The remaining notes are on the crystal's structure and ground state.", "Learned potentials relaxed some other structures of this formula and put them higher, and DFT didn't calculate them, so one may still be lower.", "At its size, the gap in r²SCAN is typically 20 to 40% too narrow, by our tests, and can be under half the real one."]}, "run_times": {"this_property": ["r²SCAN relaxation in a fixed cell, 6 runs (28 atoms, 81 k-points): from 43 s (3 steps) to 83 s (5 steps) on 16 vCPUs (AMD EPYC), summing to 6.0 min.", "r²SCAN DFPT Γ-point phonons with their ground state, 4 runs (28 atoms): from 3.8 min (40 k-points) to 16 min (144 k-points) on 16 vCPUs (Intel Xeon), summing to 46 min.", "Together these used 14 vCPU-hours."]}}